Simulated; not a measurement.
{"formula": "NaCrSeS", "space_group": "R3m", "property": "refractive index and optical absorption", "method": {"name": "r²SCAN by independent particles, moved to HSE06's gap, without excitons, local fields, phonons or spin–orbit coupling", "program": "dft", "known_error": "We have no test on magnets, and in our tests on 54 other crystals with direct gaps over 1.2 eV, it missed the refractive index measured below the gap by 3% on average."}, "notes": ["In a magnet one shift for all transitions is crude, and those within an ion's own shell, which colour many such crystals, are missing.", "HSE06 can open a false gap in a magnetic chalcogenide, pnictide or intermetallic compound of V, Cr, Fe, Co or Ni that is really a metal, or make a real gap far too wide: in one of our tests three times the measured one.", "The onsets share the error of HSE06's gap. In our tests on 44 magnetic insulators of 3d metals, HSE06 missed the measured gap, mostly an edge of absorption, by 0.7 eV on average, and was usually too wide.", "Coordinates of k are in the reciprocal axes of the conventional cell.", "The remaining notes are on the crystal's structure and ground state.", "r²SCAN can choose the wrong magnetic order, or give one to a crystal that really has none."], "caution": "The crystal's structure or ground state is in some doubt; see the notes after the results.", "values": {"refractive_index_at_long_wavelengths": 2.66, "electronic_permittivity": 7.08, "refractive_index_at_589_nm": 3.06, "refractive_index_at_589_nm_by_polarisation": {"across c": 3.2, "along c": 2.75}, "birefringence_at_long_wavelengths": 0.291, "birefringence_at_589_nm": 0.454, "abbe_number": null, "onset_of_direct_absorption_at_1_per_μm_eV": 2.39, "onset_above_band_gap_eV": 0.56, "onset_of_direct_absorption_at_10_per_μm_eV": 2.56, "direct_absorption_at_589_nm_per_μm": 0, "efficiency_of_an_ideal_solar_cell_0.5_μm_thick_by_direct_absorption_percent": 10.4}, "structure": {"cell": {"a": 3.666, "c": 19.843}, "sites": [["Na", "3a", 0, 0, 0], ["Cr", "3a", 0, 0, 0.4909], ["Se", "3a", 0, 0, 0.2284], ["S", "3a", 0, 0, 0.7606]], "relaxed_in": "r²SCAN", "starting_structure": "a calculated one from the Open Quantum Materials Database"}, "ground_state": {"method": "r²SCAN", "program": "dft", "energy_above_hull_meV_per_atom": 7, "magnetic_order": "ferromagnetic", "kind_of_order_is_decided_in_this_method": false}, "notes_on_the_results": {"notes": ["Every transition is moved up by 0.71 eV, which makes the least direct gap 2.39 eV, as in HSE06. The band gap in HSE06 is 1.83 eV, and without phonons nothing is absorbed between the two.", "The transition across r²SCAN's least direct gap, at a point near k = (0.22, 0, 0.89), is weak: its Kane energy 2|p|²/m is 0.78 eV, as a mean over polarisations (1.2 across c and 0.00 along c). The first transition at that point whose mean Kane energy is 1 eV or more lies 0.76 eV higher.", "The polarisations' onsets lie close together: their spread, from where one reaches 1 per μm to where all do, is 0.02 eV.", "Up to 9 eV, the mean ε₂, smoothed by 0.1 eV, has peaks of 6.1 at 2.8 eV, 8.9 at 3.4 eV and 9.0 at 5.0 eV.", "The mean index rises by 0.7517 from 656 to 486 nm, for an Abbe number of 2.7, which doesn't count, since the crystal absorbs at or near those wavelengths.", "Sunlight (AM1.5G) offers 18.9 mA/cm² above the band gap of 1.83 eV, of which a film 500 nm thick on a mirror, with no reflection at its front, absorbs 7.5 by direct transitions. With only the radiative loss of a perfect absorber with that gap, a film's efficiency would be 10.4%. With so indirect a gap a real film also absorbs with a phonon's help, as silicon does, and could be far more efficient.", "The remaining notes are on the crystal's structure and ground state.", "The magnetic order is undecided, since the lowest states are too close to rank with confidence.", "The gap depends on the order: in r²SCAN and on the same k-points, another state, with opposed spins and no net moment, has a gap that is 0.20 eV wider.", "Without a U, the gap in r²SCAN of a compound with moments on an open d shell can be several times too narrow."]}, "run_times": {"this_property": ["HSE06 single point with band energies (4 atoms, 108 k-points, bands at 4 k-points, spin-polarised): 15 s on 16 vCPUs (AMD EPYC).", "PBEsol+U single point (4 atoms, 32 k-points, spin-polarised): 4 s on 4 vCPUs (AMD EPYC).", "HSE06 single point (4 atoms, 108 k-points, spin-polarised): 7 s on 16 vCPUs (AMD EPYC).", "r²SCAN single point with independent-particle optics (4 atoms, 512 k-points, 45 bands, k·p interpolation between the k-points, spin-polarised): 25 s on 4 vCPUs (AMD EPYC).", "r²SCAN single point with independent-particle optics (4 atoms, 512 k-points, 1 k-point for the optics, 13 empty bands, spin-polarised): 22 s on 4 vCPUs (AMD EPYC).", "Together these used 9.3 vCPU-minutes."]}}